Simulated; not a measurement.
{"formula": "Na3BaCa2BiSb2", "space_group": "Amm2", "property": "band gap", "method": {"name": "HSE06, without phonons or spin–orbit coupling, but for the values that name the coupling", "program": "dft", "known_error": "In our tests on 56 compounds of Tl, Pb or Bi, HSE06 without spin–orbit coupling missed the measured gap by 0.5 eV on average, and was usually too wide."}, "notes": ["The change that spin–orbit coupling makes to the gap is from HSE06 made self-consistent with it.", "In our tests on 16 gaps under 4 eV, HSE06 with the coupling was 0.2 eV narrower than measured on average, and it can be 1 eV narrower in an ionic crystal.", "Coordinates of k are in the reciprocal axes of the conventional cell."], "structure": {"cell": {"a": 4.832, "b": 14.411, "c": 8.008}, "sites": [["Na", "2a", 0, 0, 0], ["Na", "4d", 0, 0.1219, 0.3667], ["Ba", "2b", 0.5, 0, 0.6771], ["Ca", "4e", 0.5, 0.2091, 0.042], ["Bi", "2b", 0.5, 0, 0.2321], ["Sb", "4d", 0, 0.1752, 0.7519]], "relaxed_in": "r²SCAN+rVV10", "starting_structure": "a calculated one from the Open Quantum Materials Database"}, "values": {"band_gap_eV": 1.25, "gap_type": "indirect", "valence_top_at": "Γ", "conduction_bottom_at": "zone-boundary point k = (0.5, 0, 0)", "least_direct_gap_eV": 1.33, "least_direct_gap_at": "Γ", "band_gap_with_spin_orbit_eV": 0.91, "least_direct_gap_with_spin_orbit_eV": 1.0}, "ground_state": {"method": "r²SCAN+rVV10", "program": "dft", "energy_above_hull_meV_per_atom": 13, "band_gap_eV": 1.1, "band_gap_with_spin_orbit_eV": 0.8, "magnetic_order": "none"}, "run_times": {"this_property": ["HSE06 single point with band energies, 2 runs (9 atoms): 8 s (12 k-points, bands at 1 k-point) and 19 s (60 k-points, bands at 2 k-points) on 16 vCPUs.", "HSE06+SOC single point with band energies (9 atoms, 12 k-points, bands at 1 k-point): 75 s on 16 vCPUs (Intel Xeon).", "Together these used 27 vCPU-minutes."]}}